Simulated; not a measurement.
{"formula": "SrTe3S6", "space_group": "Cmc2_1", "property": "effective masses", "method": {"name": "r²SCAN+rVV10 without spin–orbit coupling or phonons, as the bare bands' conductivity masses, averaged over each edge's carriers at 300 K", "program": "The DFT code and BoltzTraP2 26.3.1", "known_error": "In our tests against HSE06 with spin–orbit coupling, r²SCAN's mean masses were 8% off for the electrons of 12 semiconductors and 13% off for the holes of nine, which were mostly too light."}, "notes": ["A carrier's mass is the harmonic mean over directions.", "The distance to the next band is the least at one k-point, among the states within 0.1 eV of the edge.", "Spin–orbit coupling on its heavy atoms can change the masses markedly.", "Coordinates of k are in the reciprocal axes of the conventional cell.", "The remaining notes are on the crystal's structure and ground state.", "Without spin–orbit coupling, a narrow gap in r²SCAN+rVV10 of a compound of Sb, Te, Hg or Tl can be too wide as well as too narrow."], "structure": {"cell": {"a": 10.188, "b": 14.487, "c": 7.084}, "sites": [["Sr", "4a", 0, 0.2288, 0], ["Te", "4a", 0, 0.0536, 0.398], ["Te", "8b", 0.1713, 0.4249, 0.6768], ["S", "4a", 0, 0.3159, 0.5465], ["S", "4a", 0, 0.4327, 0.9666], ["S", "8b", 0.1728, 0.0688, 0.8665], ["S", "8b", 0.2078, 0.1954, 0.3229]], "relaxed_in": "r²SCAN+rVV10", "starting_structure": "a calculated one from the Alexandria database"}, "values": {"electron_mass_mₑ": 0.55, "electron_masses_by_direction_mₑ": {"along a": 0.36, "along c": 0.47, "along b": 1.8}, "electron_density_of_states_mass_mₑ": 1.0, "effective_density_of_conduction_states_at_300_K_per_cm3": 2.6e+19, "conduction_bottom_at": "near k = (0.4, 0, 0)", "distance_to_the_next_conduction_band_eV": 0.15, "hole_mass_mₑ": 0.72, "hole_masses_by_direction_mₑ": {"along a": 0.43, "along c": 0.66, "along b": 2.9}, "hole_density_of_states_mass_mₑ": 1.2, "effective_density_of_valence_states_at_300_K_per_cm3": 3.3e+19, "valence_top_at": "near k = (0, 0.44, 0)", "distance_to_the_next_valence_band_eV": 0.03}, "ground_state": {"method": "r²SCAN+rVV10", "program": "dft", "energy_above_hull_meV_per_atom": 79, "magnetic_order": "none"}, "run_times": {"this_property": ["r²SCAN+rVV10 single point with band energies, 7 runs (20 atoms, 54 k-points): from 12 s (bands at 2 k-points) to 67 s (bands at 320 k-points) on 16 vCPUs (AMD EPYC), summing to 5.0 min.", "BoltzTraP2, band interpolation and Boltzmann transport (20 atoms, 5 bands, 628 irreducible k-points): 10 s on 4 vCPUs (AMD EPYC).", "Together these used 80 vCPU-minutes."]}}